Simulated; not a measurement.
{"formula": "CaBiSe2F", "space_group": "P4/nmm", "property": "phonon spectrum", "method": {"name": "harmonic phonons by finite displacements in r²SCAN+rVV10", "program": "The DFT code for the forces and phonopy 4.13 for the interpolation, with our own scripts for the force constants and sums", "known_error": "In our tests of r²SCAN on insulators without moments, the highest optical frequency at Γ, without any longitudinal shift, was typically 1.3% from the measured one (91 crystals) and the entropy at 298 K 1.2% (62), with nine in ten within about 6 and 4%, but one soft polar mode was 30% too low."}, "notes": ["The force constants are from frozen waves at 6 distinct wavevectors, on a superlattice that is at least 8 Å across.", "The LO–TO splitting is from Born charges and ε∞ found by perturbation theory with r²SCAN.", "The optical frequencies at Γ are without the shift of the longitudinal modes.", "The sums over the modes are given whether or not the crystal survives to each temperature, and leave out anharmonicity and thermal expansion.", "An instability between the calculated wavevectors could be missed, as could a weak one to a uniform strain.", "The Debye temperature is that of a Debye spectrum with the same mean frequency, and can lie far from the usual one, which rests on the sound waves.", "The dispersion's lines are in the reciprocal axes of the conventional cell, and run from Γ up to the wave that doubles the primitive cell. A point with * is interpolated, which is least sure for the lowest branches, and can make a real mode imaginary. At ζ = 0 the longitudinal modes have their shift for that direction. On a superlattice under 10 Å across, a low mode with * can be off by half or more, as one was in our test of HfVGe. Here the interpolation may well make the lowest modes too soft.", "A negative frequency is an imaginary one.", "Wavevectors q are in the reciprocal axes of the conventional cell.", "The vibrations are calculated without spin–orbit coupling, which can shift them with such heavy atoms.", "The remaining notes are on the crystal's structure and ground state.", "The ground state's two gaps alone don't show whether spin–orbit coupling has inverted the bands.", "Without spin–orbit coupling, the gap in r²SCAN+rVV10 of a compound of Pb, Bi or Po can be far wider than the real one, as it is in PbTe and Bi₂Te₃.", "With spin–orbit coupling a gap in r²SCAN+rVV10 is usually too narrow, unless the bands are inverted, so it needn't be nearer the real one than the gap without."], "caution": "Some of these results are doubtful; see the notes after them.", "values": {"has_imaginary_modes": false, "highest_frequency_cm-1": 405, "optical_frequencies_at_gamma_cm-1": [28, 28, 31, 31, 60, 65, 65, 68, 68, 75, 83, 83, 91, 115, 115, 129, 170, 170, 195, 214, 228, 228, 242, 242, 292, 292, 337], "highest_longitudinal_frequency_at_gamma_cm-1": 405, "frequencies_at_zone_boundary_cm-1": {"Z": [13, 13, 17, 17, 38, 39, 39, 40, 57, 57, 77, 77, 78, 78, 85, 100, 115, 115, 125, 170, 170, 216, 228, 228, 236, 242, 243, 292, 292, 405], "X": [53, 53, 67, 67, 73, 73, 83, 83, 110, 110, 129, 129, 134, 134, 142, 142, 159, 159, 172, 172, 193, 193, 222, 222, 257, 257, 265, 265, 296, 296], "R": [53, 53, 67, 67, 72, 72, 83, 83, 110, 110, 129, 129, 134, 134, 142, 142, 159, 159, 172, 172, 193, 193, 222, 222, 257, 257, 265, 265, 297, 297], "M": [55, 55, 59, 59, 60, 60, 79, 79, 99, 99, 108, 108, 110, 110, 119, 119, 142, 142, 165, 165, 183, 183, 201, 201, 242, 242, 252, 252, 325, 325], "A": [55, 55, 59, 59, 60, 60, 80, 80, 101, 101, 103, 103, 113, 113, 118, 118, 142, 142, 165, 165, 183, 183, 201, 201, 242, 242, 252, 252, 325, 325]}, "dispersion_cm-1": {"(ζ, 0, 0)": {"ζ = 0": [0, 0, 0, 28, 28, 31, 38, 60, 65, 68, 68, 75, 83, 83, 91, 110, 115, 129, 156, 170, 170, 195, 214, 228, 242, 242, 248, 292, 292, 337], "ζ = 1/4*": [-18, 50, 54, 54, 62, 68, 70, 79, 86, 88, 93, 100, 107, 117, 122, 125, 129, 152, 163, 172, 172, 194, 207, 214, 235, 259, 264, 282, 284, 291], "ζ = 1/2": [53, 53, 67, 67, 73, 73, 83, 83, 110, 110, 129, 129, 134, 134, 142, 142, 159, 159, 172, 172, 193, 193, 222, 222, 257, 257, 265, 265, 296, 296]}, "(ζ, ζ, 0)": {"ζ = 0": [0, 0, 0, 28, 28, 31, 38, 60, 65, 68, 68, 75, 83, 83, 91, 110, 115, 129, 156, 170, 170, 195, 214, 228, 242, 242, 248, 292, 292, 337], "ζ = 1/4*": [35, 55, 62, 64, 67, 71, 80, 90, 92, 96, 101, 107, 110, 111, 123, 127, 140, 157, 172, 181, 192, 200, 206, 212, 221, 244, 246, 272, 298, 310], "ζ = 1/2": [55, 55, 59, 59, 60, 60, 79, 79, 99, 99, 108, 108, 110, 110, 119, 119, 142, 142, 165, 165, 183, 183, 201, 201, 242, 242, 252, 252, 325, 325]}, "(0, 0, ζ)": {"ζ = 0": [0, 0, 0, 28, 28, 31, 31, 60, 65, 65, 68, 68, 83, 83, 87, 91, 115, 115, 129, 170, 170, 214, 228, 228, 238, 242, 242, 292, 292, 405], "ζ = 1/4*": [7, 7, 20, 22, 22, 36, 36, 54, 60, 60, 72, 72, 81, 81, 85, 96, 115, 115, 127, 170, 170, 215, 228, 228, 237, 242, 243, 292, 292, 405], "ζ = 1/2": [13, 13, 17, 17, 38, 39, 39, 40, 57, 57, 77, 77, 78, 78, 85, 100, 115, 115, 125, 170, 170, 216, 228, 228, 236, 242, 243, 292, 292, 405]}}, "density_of_states": {"bin_width_cm-1": 20, "percent_of_modes": [0, 1, 8, 13, 11, 11, 10, 6, 6, 6, 6, 5, 5, 4, 3, 3, 1, 0, 0, 0]}, "mean_frequency_cm-1": 148, "mean_frequency_by_element_cm-1": {"Ca": 172, "Bi": 83, "Se": 120, "F": 246}, "debye_temperature_of_the_mean_frequency_K": 284, "widest_gap_cm-1": 0, "zero_point_energy_meV_per_atom": 27.5, "vibrational_free_energy_meV_per_atom": {"50 K": 27, "100 K": 21, "200 K": -2, "298 K": -36, "600 K": -183, "1000 K": -439}, "vibrational_entropy_J_per_K_mol_atoms": {"50 K": 5.5, "100 K": 14.7, "200 K": 28.6, "298 K": 37.8, "600 K": 54.8, "1000 K": 67.4}, "isochoric_heat_capacity_J_per_K_mol_atoms": {"50 K": 9.4, "100 K": 17.2, "200 K": 22.3, "298 K": 23.7, "600 K": 24.6, "1000 K": 24.8}, "isochoric_specific_heat_at_298_K_J_per_g_K": 0.278, "mean_on_site_force_constant_N_per_m": {"Ca": 78, "Bi": 110, "Se": 79, "F": 71}, "rms_displacement_along_one_axis_at_298_K_Å": null, "rms_displacement_along_one_axis_at_0_K_Å": null, "rms_displacement_by_axis_at_298_K_Å": null}, "structure": {"origin_choice": 2, "cell": {"a": 4.04, "c": 14.39}, "sites": [["Ca", "2c", 0.25, 0.25, 0.0877], ["Bi", "2c", 0.25, 0.25, 0.64], ["Se", "2c", 0.25, 0.25, 0.398], ["Se", "2c", 0.25, 0.25, 0.8228], ["F", "2a", 0.75, 0.25, 0]], "relaxed_in": "r²SCAN+rVV10", "starting_structure": "a calculated one from the Alexandria database"}, "ground_state": {"method": "r²SCAN+rVV10", "program": "dft", "energy_above_hull_meV_per_atom": 48, "magnetic_order": "none"}, "notes_on_the_results": {"notes": ["No mode is imaginary at the wavevectors that were calculated. Between them the interpolation dips to 32i cm⁻¹ in a few modes, which is probably its own error. Calculated directly at q = (1/5, 0, 0), where it gave 30i, the lowest mode is 30 cm⁻¹.", "The zone's boundary is listed only where a wave doubles the cell. The softest mode there has 44% of its kinetic energy on Bi, 33% on Se and 15% on Ca, and moves the atoms mostly perpendicular to c.", "The spectrum has no gap wider than 6 cm⁻¹.", "The displacements are unsettled and may be far off, and the sums at 50 to 200 K are less sure than the rest, since they rest on the longest waves, which the interpolation makes too soft."]}, "run_times": {"this_property": ["r²SCAN+rVV10 single point, 2 runs (10 atoms): 22 s (200 k-points) and 27 s (256 k-points) on 4 vCPUs (Intel Xeon).", "r²SCAN+rVV10 single point, 37 runs: from 11 s (10 atoms, 256 k-points) to 5.5 min (50 atoms, 40 k-points) on 16 vCPUs, summing to 43 min.", "r²SCAN DFPT permittivity and Born charges with their ground state (10 atoms, 128 k-points, 432-point k-mesh for the density and further k-points of its own for the field's response): 26 s on 16 vCPUs (AMD EPYC).", "phonopy, phonon spectrum and thermal properties from given force constants (10 atoms): 3 s on 4 vCPUs (Intel Xeon).", "phonopy, phonon density of states from given force constants (10 atoms): 2 s on 4 vCPUs (Intel Xeon).", "phonopy, phonon dispersion from given force constants (10 atoms): 2 s on 4 vCPUs (Intel Xeon).", "Together these used 12 vCPU-hours."]}}